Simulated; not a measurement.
{"formula": "Sc2Cr2Co15", "space_group": "R-3m", "property": "magnetic ground state among collinear orders", "method": {"name": "r²SCAN", "program": "dft", "known_error": "On metals of V to Ni other than oxides and halides in our tests, it told rightly whether a magnet has a net moment or is an antiferromagnet in 82 of 96, made strong magnets' net moments 14% too large on average, and gave moments to 13 of 22 that have no magnetic order. Its competing phases and elements may have used any of our builds. Put on one zero, their energies agreed within 0.13 meV per atom in nine of ten, but about one magnetic run in fifty ended in another state."}, "notes": ["The moments are spins alone, and a site's is that within a sphere whose radius is about 0.4 of its atom's shortest bond.", "A label such as Co1 counts that element's sites, in the structure's order.", "Moments that are too large can reverse the polarisation's sign, as they do in iron.", "r²SCAN puts the magnetic metals Cr, Fe and Co too low in energy beside many of their compounds, so one that has been made can seem unstable, most of all where that element is among its competing phases.", "In our tests r²SCAN made most magnetic metals' net moments too large, a few by over half. A weak moment can be several times too large, and even a large one may not be real."], "caution": "Some of these results are doubtful; see the notes after them.", "structure": {"cell": {"a": 8.191, "c": 12.109}, "sites": [["Sc", "6c", 0, 0, 0.3457], ["Cr", "6c", 0, 0, 0.091], ["Co", "9d", 0.5, 0, 0.5], ["Co", "18f", 0.3043, 0, 0], ["Co", "18h", 0.1648, 0.8352, 0.4875]], "relaxed_in": "r²SCAN", "starting_structure": "a calculated one from the Alexandria database"}, "values": {"magnetic_order": "ferrimagnetic", "kind_of_order_is_decided_in_this_method": true, "net_moment_μB_per_formula_unit": 24.11, "magnetisation_T": 1.2, "site_moments_μB": {"Sc": -0.39, "Cr": [2.39, -2.44], "Co1": 1.78, "Co2": 1.87, "Co3": 1.83}, "spin_polarisation_at_fermi_level_percent": -45, "list_of_orders": [{"order": "the ground state's order (spins opposed in all of the Cr–Cr pairs at 2.20 Å, none of the Co3–Co3 pairs at 2.36 Å, none of the Co1–Co2 pairs at 2.38 Å, none of the Co1–Co3 pairs at 2.38 Å and half of the Co1–Cr pairs at 2.54 Å)", "energy_meV_per_magnetic_atom": -36}, {"order": "parallel spins (1.2 μB on Cr)", "energy_meV_per_magnetic_atom": 0}, {"order": "Co opposed to Cr (spins opposed in none of the Cr–Cr pairs at 2.20 Å, none of the Co3–Co3 pairs at 2.36 Å, none of the Co1–Co2 pairs at 2.38 Å, none of the Co1–Co3 pairs at 2.38 Å and all of the Co1–Cr pairs at 2.54 Å) (1.1 μB on Cr)", "energy_meV_per_magnetic_atom": 2.6}]}, "ground_state": {"method": "r²SCAN", "program": "dft", "energy_above_hull_meV_per_atom": 64}, "notes_on_the_results": {"notes": ["By their coarse meshes of k-points, the list's energies can be several meV off.", "The polarisation is averaged over about 0.1 eV, and is negative since it favours the minority spin.", "Spins are opposed in all of the Cr–Cr pairs at 2.20 Å and in none of the Co3–Co3 pairs at 2.36 Å.", "This is the lowest state found from 98 collinear starts. The list's distances and energies, per Cr or Co atom, are from rougher runs with fewer k-points, on one structure close to the final one. With the two compared states relaxed and with the full k-points, this state lies 9.1 meV per Cr or Co atom below parallel spins. The list leaves out further states, from +168 up.", "Parallel spins gain 16.1 meV per Cr or Co atom when they are relaxed from the opposed order's symmetrised structure and larger moments. That shifts atoms by up to 0.33 Å, and the gain includes any tilts or other moves that come with it. The comparison of the orders is with that state.", "In its magnetic order, a distortion shifts atoms by up to 0.03 Å, which is averaged out in the structure that is given."]}}